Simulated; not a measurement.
{"formula": "RaLuAgS3", "space_group": "C2/m", "property": "relaxed structure and formation energy", "method": {"name": "r²SCAN", "program": "dft", "known_error": "On compounds other than oxides and halides in our tests, it missed measured formation enthalpies by 0.06 eV per atom and volumes by 1.6% on average."}, "notes": ["A learned potential took the relaxation's first steps, and DFT finished it. No distortion of lower symmetry was looked for, except any that an order of spins or orbitals brings, so the crystal may be unstable against one.", "The values with spin–orbit coupling rest on a further run, with no atom moved. All the others leave it out.", "The hull is built from a list of measured and predicted phases of these elements, in the same method. Most of those were relaxed by a learned potential and then loosely by DFT, which in a few left the potential's cell as it was.", "In our tests the cohesive energies of 22 transition metals missed by 0.4 eV per atom on average, and a compound carries its elements' errors in proportion.", "A label such as S1 counts that element's sites, in the structure's order.", "Our list of phases has no other structure of this formula, so none was compared.", "Nearly all the compounds of Ra from which the hull is built are copies of like elements' compounds, so a missing competing phase is likelier than usual.", "Radium has no stable isotope, so this crystal is radioactive.", "r²SCAN puts Cu's and Ag's filled d levels too high, so such a compound's gap is typically 0.6 to 1.1 eV too narrow, and can close."], "values": {"formation_energy_eV_per_atom": -1.787, "energy_above_hull_meV_per_atom": 25, "cohesive_energy_eV_per_atom": 4.71, "band_gap_eV": 1.41, "gap_is_direct": false, "least_direct_gap_eV": 1.45, "density_g_per_cm3": 6.7, "volume_Å3_per_atom": 24.99, "magnetic_order": "none", "formation_energy_with_spin_orbit_eV_per_atom": -1.784, "band_gap_with_spin_orbit_eV": 1.4, "least_direct_gap_with_spin_orbit_eV": 1.45, "dimensions_of_bonding": 3, "is_polar": false, "nearest_neighbours_Å": {"Ag–S": 2.6, "Lu–S": 2.71, "Ra–S": 3.11}, "neighbours": {"Ag": "5 S (4 at 2.60 to 2.69 and 1 at 3.30 Å) [distorted AgS₅ trigonal bipyramid]", "Ra": "7 S (2 at 3.11, 3 at 3.28 and 2 at 3.33 Å)", "Lu": "6 S (4 at 2.71, 1 at 2.75 and 1 at 2.79 Å) [LuS₆ octahedron, angles 83 to 96°]", "S1": "2 Ag at 2.60 Å (180° apart) and 4 Ra at 3.11 Å", "S2": "4 Ag at 2.69 Å and 2 Lu at 2.79 Å", "S3": "1 Ag at 2.68 Å, 2 Lu at 2.71 Å and 3 Ra (1 at 3.28 and 2 at 3.33 Å)", "S4": "3 Lu (2 at 2.71 and 1 at 2.75 Å), 2 Ra at 3.28 Å and 1 Ag at 3.30 Å"}, "shortest_distances_of_other_pairs_Å": {"Ag–Ag": 3.56, "Ag–Lu": 3.64, "Ag–Ra": 3.94}, "lowest_mixture_of_other_formulas": [{"formula": "RaLu2S4", "space_group": "Pnma", "share_of_atoms": 0.467, "formation_energy_eV_per_atom": -2.382, "structure_is_by_analogy": true}, {"formula": "Ra2LuAg5S6", "space_group": "C2/m", "share_of_atoms": 0.467, "formation_energy_eV_per_atom": -1.177, "structure_is_by_analogy": true}, {"formula": "RaS", "space_group": "Fm-3m", "share_of_atoms": 0.067, "formation_energy_eV_per_atom": -2.269, "structure_is_by_analogy": true}], "energy_above_that_mixture_meV_per_atom": 25}, "structure": {"cell": {"a": 17.516, "b": 4.043, "c": 8.668, "beta": 102.3}, "sites": [["Ag", "4i", 0.0166, 0, 0.7096], ["Ra", "4i", 0.3623, 0, 0.9299], ["Lu", "4i", 0.3369, 0, 0.424], ["S", "2a", 0, 0, 0], ["S", "2d", 0, 0.5, 0.5], ["S", "4i", 0.1734, 0, 0.7877], ["S", "4i", 0.1765, 0, 0.3752]], "relaxed_in": "r²SCAN", "before_relaxation": {"source": "a guess, made by putting other elements into another crystal's structure, with its cell estimated from like compounds, by learned potentials and a fit to DFT's volumes", "space_group": "C2/m", "cell": {"a": 17.367, "b": 4.063, "c": 8.719, "beta": 103.15}, "sites": [["Ag", "4i", 0.005, 0, 0.7012], ["Ra", "4i", 0.361, 0, 0.9356], ["Lu", "4i", 0.3367, 0, 0.4251], ["S", "2a", 0, 0, 0], ["S", "2d", 0, 0.5, 0.5], ["S", "4i", 0.1708, 0, 0.782], ["S", "4i", 0.1751, 0, 0.3757]]}}, "notes_on_the_results": {"notes": ["Through its 5 S, Ag shares edges with 1 Ag, 4 Ra and 4 Lu, and corners with 5 Ag (Ag–S–Ag 97 to 180°), 1 Ra and 1 Lu. Through its 7 S, Ra shares faces with 2 Ra, edges with 4 Ag, 3 Ra and 4 Lu, and corners with 1 Ag, 2 Ra and 4 Lu. Through its 6 S, Lu shares edges with 4 Ag, 4 Ra and 4 Lu, and corners with 1 Ag, 4 Ra and 1 Lu (Lu–S–Lu 180°).", "The formation energy is relative to fcc Ag, bcc Ra, hcp Lu (ferromagnetic in r²SCAN, unlike the real metal; the moments lower that metal by about 25 meV per Lu atom) and orthorhombic S₈.", "The relaxed crystal is itself among the listed phases, one built by analogy with a form of BaTbAgS₃.", "No moments survive from a start with parallel spins.", "The band gap is indirect, from Γ to the zone-boundary point k = (1, 0, 0). The least direct gap lies at the zone-boundary point k = (1, 0, 0). Here k is in the reciprocal axes of the conventional cell."]}, "run_times": {"relaxation_and_ground_state": ["The learned potential PET-MAD, first guess at the structure, which DFT may not use (12 atoms): 9 s on 4 vCPUs (Intel Xeon).", "r²SCAN single point, 2 runs (12 atoms): 16 s (25 k-points) and 55 s (36 k-points, spin-polarised) on 4 vCPUs (Intel Xeon).", "r²SCAN single point (12 atoms, 162 k-points): 24 s on 16 vCPUs (Intel Xeon).", "r²SCAN relaxation (12 atoms, 36 k-points, 8 steps): 53 s on 16 vCPUs (Intel Xeon).", "r²SCAN single point with band energies (12 atoms, 36 k-points, bands at 65 k-points): 17 s on 16 vCPUs (Intel Xeon).", "r²SCAN single point with band energies (12 atoms, 36 k-points, bands at 11 k-points): 19 s on 4 vCPUs (Intel Xeon).", "r²SCAN+SOC single point with band energies (12 atoms, 25 k-points, bands at 11 k-points): 57 s on 16 vCPUs (Intel Xeon).", "Together these used 47 vCPU-minutes."]}}